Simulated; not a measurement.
{"formula": "Fe6GeSi", "space_group": "P4/mmm", "property": "optical response and colour of a metal", "method": {"name": "r²SCAN", "program": "dft", "known_error": "In our tests on 21 metals, its reflectance near 633 nm missed the measured one by 4 percentage points in the median, but by 19 to 28 in copper, TiN and AuAl₂, and in an earlier test by 38 in VN."}, "notes": ["The spectrum is that of independent particles, without local fields or spin–orbit coupling. The free electrons' damping isn't calculated, but taken as 0.1 eV. The transitions between bands are smeared by 0.1 eV, and their lifetimes, which would smooth peaks and dips, are left out.", "A reflectance is a flat surface's at normal incidence, and the colour is that of its mirror reflection in daylight. They and ε are means over polarisations. The film is free-standing and has that mean ε, and the sunlight is AM1.5G. The sphere is far smaller than the wavelength, and a value for a range is a mean over photon energy. The dip is the lowest clear local minimum from 390 to 750 nm, and its place is only rough.", "These are the figures of the magnetic order that is given, and can change much with that order. The plasma energy and colour can be far off if the moments are false.", "The lowest plasmon is taken as the first energy at which ε₁ rises through zero with an ε₂ under 2, or under 5 if that zero is sharp. The strongest peak of energy loss can lie far higher. Over 8 eV ε₁ often grazes zero, so the plasmon can be many eV wide, and another zero could have counted. Its energy hasn't been tested against measurement.", "The remaining notes are on the crystal's structure and ground state.", "r²SCAN puts the magnetic metals Cr, Fe and Co too low in energy beside many of their compounds, so one that has been made can seem unstable, most of all where that element is among its competing phases.", "r²SCAN can give a metal moments that are too large, or that the real one lacks, and can choose the wrong order."], "structure": {"cell": {"a": 3.635, "c": 7.249}, "sites": [["Fe", "1a", 0, 0, 0], ["Fe", "1b", 0, 0, 0.5], ["Fe", "4i", 0, 0.5, 0.255], ["Ge", "1c", 0.5, 0.5, 0], ["Si", "1d", 0.5, 0.5, 0.5]], "relaxed_in": "r²SCAN", "starting_structure": "a guess, made by putting other elements into another crystal's structure, and relaxing or resizing it with learned potentials"}, "values": {"unscreened_plasma_energy_of_free_electrons_eV": 5.26, "polarisation_of_plasmon_and_onset": "none, as they are those of the mean ε", "lowest_plasmon_eV": 19.07, "interband_onset_eV": null, "reflectance_percent": {"450 nm": 51, "550 nm": 61, "633 nm": 62, "650 nm": 62}, "permittivity_at_633_nm": {"ε1": -6.1, "ε2": 26}, "dip_in_reflectance": {"wavelength_nm": 740, "reflectance_percent": 58}, "interband_ε2": {"0.5 eV": 49, "0.75 eV": 34, "1 eV": 25, "1.25 eV": 25, "1.5 eV": 25, "2 eV": 24, "3 eV": 11, "5 eV": 8.2}, "plasmonic_quality_−ε1/ε2_at_633_nm": 0.24, "colour_CIELAB": {"L*": 82, "a*": -2, "b*": 8, "C*": 9}, "sunlight_absorbed_by_an_opaque_piece_percent": 38, "daylight_through_a_10_nm_film_percent": 22, "width_of_hyperbolic_range_eV": 0.0, "absorption_of_a_small_sphere_in_water_um2_per_um3": {"400 to 700 nm": 17, "700 to 1350 nm": 5.3}, "mean_interband_ε2_from_800_to_2500_nm": 30}, "ground_state": {"method": "r²SCAN", "program": "dft", "energy_above_hull_meV_per_atom": 8, "magnetic_order": "ferromagnetic"}, "notes_on_the_results": {"notes": ["The DFT code found the electrons' ground state again for the spectrum, with its own PAW datasets, at the structure that an earlier build had relaxed. The spectrum's ε₁ includes, at each photon energy, the part from the empty bands above those that are summed, and from the atoms' cores where their datasets allow that.", "The free electrons' plasma energy is 5.26 eV (5.3 across c and 5.2 along c). The mean ε₁ first rises through zero at 4.03 eV, but with an ε₂ of 7.2 that is too damped to count as a plasmon. The lowest zero that is sharp, or has little loss, is the plasmon at 19.07 eV.", "Up to 8 eV, the mean ε₂ of the transitions between bands has a local peak of 9.9 at 4.7 eV. It is already over 1 at 0.3 eV, the lowest energy that is looked at, so no onset is given. A clear window, in which it stays under 1 just above the plasmon, is looked for only where the plasmon lies under 5 eV.", "Between 0.5 and 5 eV, a small sphere of it in water absorbs with its most prominent peak at 3.97 eV, where its cross-section for each volume is 49 μm² per μm³ and ε is −0.36 + 7.4i. The sphere's plasmon needs ε₁ near −3.5 and a small ε₂.", "From 1.67 eV to 1.72 eV, ε₁ is negative for one polarisation and positive for another. But to count as hyperbolic it has to be larger in size than ε₂ in both, and no such range is 0.05 eV wide. Within that stretch it comes nearest at 1.68 eV, where ε is −0.75 + 25i across c and 0.17 + 26i along c."]}, "run_times": {"this_property": ["r²SCAN single point with independent-particle optics (8 atoms, 968 k-points, 62 empty bands, k·p interpolation between 484 of the k-points, spin-polarised): 76 s on 16 vCPUs (Intel Xeon)."]}}